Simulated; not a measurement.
{"formula": "ZnO", "space_group": "P4_2/mnm", "property": "orbital make-up of the electronic states", "method": {"name": "r²SCAN, with Löwdin's projections of the states", "program": "our DFT code", "known_error": "In our tests on 61 crystals, our DFT code and VASP agreed within 0.05 eV on a centre and 1 point on a share nine times in ten, but another choice of orbitals often changes a share by 10 to 60% of itself, and typically moves a centre by 0.1 eV, or by 0.3 for an early metal's d and 0.7 for a metal's p."}, "notes": ["Our DFT code projects the states on free atoms' orbitals, made orthogonal by Löwdin's method, and our own script averages over energy, so counts and shares are approximate.", "A shell's centre is the mean energy of the middle 80% of its filled states, over all its element's atoms, and its marks are the means around their 10% and 90% points. Its count includes its share of the bonds, so a formally empty shell has one too.", "What a shell has below the lowest energy that is counted, as in the 2s bands of N, O and F, is left out, so its count can be short.", "In our tests against measurement (in arXiv:1505.05245 and arXiv:2007.11150), r²SCAN put the d states of Zn and Cd 1.6 to 3.2 eV too high.", "Energies are from the valence-band top, and states are counted down to −12 eV, or −17 for Zn 3d. A shell may have gaps between its marks, so its centre is a mean and needn't be a level. Weight in a distant band can pull a mark far out, and the centre too.", "The shares of the highest filled and the lowest empty state are means over any states that are degenerate with them. Those within 0.3 eV can differ, since a flatter band nearby can outweigh that state.", "The remaining notes are on the crystal's structure and ground state.", "The gap of an oxide of Zn, Cd, In or tetravalent Sn in r²SCAN is often half the real one."], "caution": "Some of these results are doubtful; see the notes after them.", "values": {"filled_shells": {"Zn 3d": {"electrons_per_atom": 9.9, "centre_eV": -4.69, "lower_mark_eV": -5.9, "upper_mark_eV": -2.4}, "O 2p": {"electrons_per_atom": 5.4, "centre_eV": -3.16, "lower_mark_eV": -6.0, "upper_mark_eV": -0.8}}, "shares_within_0.3_eV_of_the_valence_band_top_percent": {"O 2p": 73, "Zn 3d": 25, "the rest": 2}, "shares_within_0.3_eV_of_the_conduction_band_bottom_percent": {"O 2p": 8, "Zn 3d": 1, "the rest": 91}, "shares_of_the_highest_filled_state_percent": {"O 2p": 72, "Zn 3d": 27, "the rest": 1}, "shares_of_the_lowest_empty_state_percent": {"the rest": 100}}, "structure": {"cell": {"a": 5.513, "c": 3.249}, "sites": [["Zn", "4f", 0.1817, 0.1817, 0], ["O", "4g", 0.1826, 0.8174, 0]], "relaxed_in": "r²SCAN", "starting_structure": "a calculated one from the Open Quantum Materials Database"}, "ground_state": {"method": "r²SCAN", "program": "our DFT code", "energy_above_hull_meV_per_atom": 33, "magnetic_order": "none"}, "notes_on_the_results": {"notes": ["The rest of the states lies in shells that aren't named, such as most elements' outer s, or in no orbital, as between the atoms. At the conduction-band bottom it is so large that the named shells are a poor description. Most metals' empty p shells aren't projected on, so their neighbours' counts and shares take in part of that weight.", "The remaining notes are on the crystal's structure and ground state.", "The crystal lies 33 meV per atom above another structure of this formula, a measured one (COD 2300450) in space group P6_3mc."]}, "run_times": {"this_property": ["Our DFT code, r²SCAN single point with density of states (8 atoms, 200 k-points, 1,700-point k-mesh for the density of states): 20 s on 4 vCPUs (AMD EPYC)."]}}